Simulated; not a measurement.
{"series": "The resistance of the Σ31 (651)[-111] symmetric tilt boundary in cubic conductors", "what_changes": "the conductor, and with it any crystal structure and the boundary's lowest form, such as which element lies on its plane", "about": "These values are gathered from the members' own records, and the series may have further members that aren't given here. A pair of members is compared in the methods that have both. The methods disagree on it if two put it in opposite orders, each by more than any stated margin, and it's otherwise too close to tell if one is within that margin. Signs are counted likewise. A percentage is null where the mean size is within the margin. Agreement between methods doesn't show that they're right.", "quantities": [{"quantity": "the specific resistance at 300 K, in fΩ m²", "methods_and_checks": [{"for": ["Cu (fcc)", "Al (fcc)", "Ir (fcc)", "Mo (bcc)", "Nb (bcc)", "Rh (fcc)"], "about": "Landauer transmission from plane-wave DFT, in r²SCAN, PBEsol and LAK (the meta-GGA of Lebeda, Aschebrock and Kümmel), across one flat, ordered boundary that r²SCAN relaxed from potentials' proposals. The resistance leaves out the perfect crystals' ballistic one. This method missed its lab check. As a share of what measured polycrystals show for each boundary crossed, which is itself uncertain by up to twofold, the median resistance of clean coincidence boundaries was about 90% in Al, 20% in Cu and 20% in Ni. Against less certain measurements it was about 50% in Au and 80% in Mo. Aluminium's coherent twin resisted 9 times as much as in its one measurement, in each of two programs. Earlier studies by this method missed too, as real boundaries in bulk metals resisted more than the calculated ones."}, {"for": ["CoAl (CsCl type)"], "about": "The resistance leaves out the perfect crystals' ballistic one. We found no usable measurement of the resistance of a boundary or fault in such a compound. On elemental metals' clean boundaries this method missed its lab check, as in earlier studies, since real polycrystals resisted up to several times as much."}, {"for": ["IrAl (CsCl type)"], "about": "Landauer transmission from plane-wave DFT, in r²SCAN, PBEsol, LAK (the meta-GGA of Lebeda, Aschebrock and Kümmel) and PBEsol+SOC (with spin–orbit coupling), across one flat, ordered boundary that r²SCAN relaxed from potentials' proposals. The resistance leaves out the perfect crystals' ballistic one. We found no usable measurement of the resistance of a boundary or fault in such a compound. On elemental metals' clean boundaries this method missed its lab check, as in earlier studies, since real polycrystals resisted up to several times as much."}, {"for": ["NiAl (CsCl type)", "RhAl (CsCl type)", "RuAl (CsCl type)", "TiN (rock salt)"], "about": "Landauer transmission from plane-wave DFT, in r²SCAN, PBEsol and LAK (the meta-GGA of Lebeda, Aschebrock and Kümmel), across one flat, ordered boundary that r²SCAN relaxed from potentials' proposals. The resistance leaves out the perfect crystals' ballistic one. We found no usable measurement of the resistance of a boundary or fault in such a compound. On elemental metals' clean boundaries this method missed its lab check, as in earlier studies, since real polycrystals resisted up to several times as much."}, {"for": ["Ta (bcc)", "W (bcc)"], "about": "Landauer transmission from plane-wave DFT, in r²SCAN, PBEsol, LAK (the meta-GGA of Lebeda, Aschebrock and Kümmel) and PBEsol+SOC (with spin–orbit coupling), across one flat, ordered boundary that r²SCAN relaxed from potentials' proposals. The resistance leaves out the perfect crystals' ballistic one. This method missed its lab check. As a share of what measured polycrystals show for each boundary crossed, which is itself uncertain by up to twofold, the median resistance of clean coincidence boundaries was about 90% in Al, 20% in Cu and 20% in Ni. Against less certain measurements it was about 50% in Au and 80% in Mo. Aluminium's coherent twin resisted 9 times as much as in its one measurement, in each of two programs. Earlier studies by this method missed too, as real boundaries in bulk metals resisted more than the calculated ones."}, {"for": ["V (bcc)"], "about": "The resistance leaves out the perfect crystals' ballistic one. This method missed its lab check. As a share of what measured polycrystals show for each boundary crossed, which is itself uncertain by up to twofold, the median resistance of clean coincidence boundaries was about 90% in Al, 20% in Cu and 20% in Ni. Against less certain measurements it was about 50% in Au and 80% in Mo. Aluminium's coherent twin resisted 9 times as much as in its one measurement, in each of two programs. Earlier studies by this method missed too, as real boundaries in bulk metals resisted more than the calculated ones."}], "members": [{"member": "Cu (fcc)", "r²SCAN": 0.0933, "PBEsol": 0.0928, "LAK": 0.0949}, {"member": "Al (fcc)", "r²SCAN": 0.326, "PBEsol": 0.294, "LAK": 0.332}, {"member": "CoAl (CsCl type)"}, {"member": "Ir (fcc)", "note": "In the transmission's longer slab r²SCAN leaves a force of 0.13 eV/Å on a relaxed atom.", "r²SCAN": 0.517, "PBEsol": 0.508, "LAK": 0.541}, {"member": "IrAl (CsCl type)", "note": "In PBEsol, LAK and PBEsol+SOC: a crystal's potential in the slab strays from its bulk's by over 0.15 eV somewhere, so the slab may be too short. In the transmission's longer slab r²SCAN leaves a force of 0.17 eV/Å on a relaxed atom.", "r²SCAN": 6.47, "PBEsol": 5.82, "LAK": 7.7, "PBEsol+SOC": 6.47}, {"member": "Mo (bcc)", "note": "In the transmission's longer slab r²SCAN leaves a force of 0.12 eV/Å on a relaxed atom.", "r²SCAN": 0.628, "PBEsol": 0.605, "LAK": 0.656}, {"member": "Nb (bcc)", "note": "The bicrystal in which it was searched was distorted even in its grains' middles, so thicker grains may have another form.", "r²SCAN": 0.482, "PBEsol": 0.466, "LAK": 0.5}, {"member": "NiAl (CsCl type)", "note": "Few or none of the search's random starts led straight to this form, so a lower one may well exist. The bicrystal in which it was searched was distorted even in its grains' middles, so thicker grains may have another form.", "r²SCAN": 0.519, "PBEsol": 0.495, "LAK": 0.559}, {"member": "Rh (fcc)", "note": "In the transmission's longer slab r²SCAN leaves a force of 0.10 eV/Å on a relaxed atom.", "r²SCAN": 0.33, "PBEsol": 0.336, "LAK": 0.321}, {"member": "RhAl (CsCl type)", "r²SCAN": 2.81, "PBEsol": 2.73, "LAK": 3.0}, {"member": "RuAl (CsCl type)", "r²SCAN": 0.585, "PBEsol": 0.564, "LAK": 0.613}, {"member": "Ta (bcc)", "note": "The bicrystal in which it was searched was distorted even in its grains' middles, so thicker grains may have another form.", "r²SCAN": 0.526, "PBEsol": 0.494, "LAK": 0.571, "PBEsol+SOC": 0.505}, {"member": "TiN (rock salt)", "note": "In r²SCAN: a crystal's potential in the slab strays from its bulk's by over 0.15 eV somewhere, so the slab may be too short. In the transmission's longer slab r²SCAN leaves a force of 0.23 eV/Å on a relaxed atom.", "r²SCAN": 0.684, "PBEsol": 0.681, "LAK": 0.682}, {"member": "V (bcc)"}, {"member": "W (bcc)", "note": "In the transmission's longer slab r²SCAN leaves a force of 0.10 eV/Å on a relaxed atom.", "r²SCAN": 1.11, "PBEsol": 1.0, "LAK": 1.36, "PBEsol+SOC": 1.17}]}]}